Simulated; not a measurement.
{"formula": "NaCuPO4", "space_group": "P2_1/c", "property": "altermagnetism and spin splitting", "method": {"name": "r²SCAN+U (U = 3 eV on Cu)", "program": "dft", "known_error": "Its classing of a given order agreed with a second analysis for all 137 antiferromagnets in our tests, and r²SCAN overstated the largest splitting by 40% in the one metal that we set against photoemission (Yang et al., arXiv:2405.12575)."}, "notes": ["These values belong to the calculated collinear order, which may well not be the real one, and another order would have others.", "In the calculated order, spins are opposed in all of the Cu1–Cu2 pairs at 3.47 Å and in none of the Cu1–Cu1 pairs at 5.01 Å. An element's sites are numbered as they come in the structure. The real crystal's pattern can be another.", "The remaining notes are on the crystal's structure and ground state.", "In our tests on ten oxides and oxychlorides of divalent Cu, the gap in r²SCAN with a U missed measured ones by 0.4 eV on average, and was from 1.0 too narrow to 0.4 too wide.", "r²SCAN+U can choose the wrong magnetic order, or give one to a crystal that really has none."], "structure": {"cell": {"a": 5.009, "b": 8.866, "c": 8.001, "beta": 120.66}, "sites": [["Na", "4e", 0.1561, 0.1432, 0.6983], ["Cu", "2a", 0, 0, 0], ["Cu", "2d", 0.5, 0, 0.5], ["P", "4e", 0.3453, 0.6766, 0.2994], ["O", "4e", 0.0711, 0.6241, 0.3204], ["O", "4e", 0.2891, 0.6071, 0.1071], ["O", "4e", 0.34, 0.648, 0.7824], ["O", "4e", 0.3344, 0.1343, 0.0305]], "relaxed_in": "r²SCAN+U (U = 3 eV on Cu)", "starting_structure": "a measured one from the Crystallography Open Database"}, "values": {"is_altermagnet": true, "largest_spin_moment_within_a_sphere_μB": 0.77, "wave_type": "d", "mean_splitting_in_the_top_1_eV_of_filled_states_eV": 0.027, "mean_splitting_in_the_bottom_1_eV_of_empty_states_eV": 0.007, "largest_splitting_in_those_filled_states_eV": 0.172, "is_clearly_below_other_sorts_of_order": null, "best_other_order_less_best_altermagnet_meV_per_magnetic_atom": 0.5}, "ground_state": {"method": "r²SCAN+U", "program": "dft", "energy_above_hull_meV_per_atom": 0, "magnetic_order": "antiferromagnetic"}, "notes_on_the_results": {"notes": ["It is an altermagnet, of d-wave type. No translation or inversion takes one spin's atoms to the other's, but a twofold screw rotation does. So the two spins' bands are split, with a sign that changes across two surfaces through Γ. Of the orders that were searched, the best that isn't an altermagnet lies 0.5 meV per Cu higher. That compares the best order of each sort on the structure and k-points of the search's rougher runs, and so leaves out what each gains by relaxing. An order that alternates from cell to cell is no altermagnet. For each of the 7 distinct ways to double the cell, the one that is most like this order was also run, with no atom moved from this order's own relaxed structure. The lowest of those, which alternates across the (010) planes, lies 0.7 meV per Cu higher. The energy that is given for the best other order counts the lowest of the doubled cells too.", "The splittings leave out spin–orbit coupling, and are between each band and the same band of the other spin at its k-point. A mean splitting is over a mesh of 251 k-points that is skewed to keep off the planes where symmetry allows no splitting. The largest splitting found in the top 1 eV of the filled states is 0.17 eV, between −0.36 and −0.19 eV from the valence top, at a point near k = (0.14, 0.28, −0.51). Bands are paired in order of energy, which understates a splitting where they cross. Here k is in the reciprocal axes of the conventional cell."]}, "run_times": {"this_property": ["r²SCAN+U single point with band energies (28 atoms, 120 k-points, bands at 125 k-points, spin-polarised): 48 s on 16 vCPUs (AMD EPYC).", "r²SCAN+U single point, 8 runs (spin-polarised): from 33 s (28 atoms, 96 k-points) to 62 s (56 atoms, 48 k-points) on 16 vCPUs, summing to 5.6 min.", "Together these used 1.7 vCPU-hours."]}}